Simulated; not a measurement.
{"formula": "Fe4NiPd3", "space_group": "C2/m", "property": "plasma frequency and Fermi velocity", "method": {"name": "r²SCAN", "program": "The DFT code and BoltzTraP2 26.3.1", "known_error": "In our tests on 28 metals, its plasma frequencies missed the measured ones by 13% in the median and were mostly too high, most of all in the magnets Fe and FeSn, at 1.7 and 2.6 times the measured."}, "notes": ["BoltzTraP2 interpolated the bands from 1530 irreducible k-points. The sums over the Fermi surface are at 300 K, without spin–orbit coupling. The plasma frequency is Drude's, unscreened. All electrons are taken to have one mean free path λ, which isn't calculated. Correlations that make electrons heavier are left out.", "These are the figures of the magnetic order that is given, and can change much with that order.", "The remaining notes are on the crystal's structure and ground state.", "r²SCAN puts the magnetic metals Cr, Fe and Co too low in energy beside many of their compounds, so one that has been made can seem unstable, most of all where that element is among its competing phases.", "r²SCAN can give a metal moments that are too large, or that the real one lacks, and can choose the wrong order."], "values": {"plasma_frequency_eV": 5.83, "rms_fermi_velocity_1e5_m_per_s": 5.1, "resistivity_times_mean_free_path_1e-16_ohm_m2": 10.1, "lowest_plasma_frequency_eV": 5.14, "highest_plasma_frequency_eV": 6.56, "resistivity_times_mean_free_path_along_best_axis_1e-16_ohm_m2": 7.18, "resistivity_times_mean_free_path_along_worst_axis_1e-16_ohm_m2": 16.4, "spin_polarisation_of_current_percent": 68}, "structure": {"cell": {"a": 17.353, "b": 2.747, "c": 4.421, "beta": 94.98}, "sites": [["Fe", "4i", 0.2425, 0, 0.2457], ["Fe", "4i", 0.3792, 0, 0.8097], ["Ni", "2a", 0, 0, 0], ["Pd", "2d", 0, 0.5, 0.5], ["Pd", "4i", 0.1324, 0, 0.7005]], "relaxed_in": "r²SCAN", "starting_structure": "a calculated one from the Alexandria database"}, "ground_state": {"method": "r²SCAN", "program": "dft", "energy_above_hull_meV_per_atom": 80, "magnetic_order": "ferromagnetic"}, "notes_on_the_results": {"notes": ["The plasma frequency is 6.56 eV along b, 5.69 at 2° from c and 5.14 at 2° from the normal to the bc plane, with a root mean square of 5.83.", "The resistivity times λ is 7.18 × 10⁻¹⁶ Ω m² along b, 10.3 at 2° from the normal to the ab plane and 16.4 at 2° from a, with a harmonic mean of 10.1.", "The mean plasma frequency is 5.34 eV for the majority spin and 2.33 eV for the minority spin, which add in squares. In these sums the two spins have 0.13 and 0.52 states per eV and atom, with root-mean-square velocities of 10.3 and 2.29 × 10⁵ m/s. With one relaxation time, the current's spin polarisation is 68%, in favour of the majority spin."]}, "run_times": {"this_property": ["r²SCAN single point with band energies, 9 runs (8 atoms, 900 k-points, spin-polarised): from 28 s (bands at 287 k-points) to 52 s (bands at 320 k-points) on 16 vCPUs, summing to 4.9 min.", "BoltzTraP2, band interpolation and Boltzmann transport, 3 runs (8 atoms): from 37 s (16 bands, 214 irreducible k-points) to 46 s (15 bands, 1,530 irreducible k-points) on 4 vCPUs (AMD EPYC), summing to 2.1 min.", "Together these used 86 vCPU-minutes."]}}